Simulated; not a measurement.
{"what": "Modifying a surface, as before an etch: added F, on a rearranged form of bare C54-TiSi₂(001)", "coverage": "8 F atoms in the cell, which is 5.1 per nm², or 1 for each (1×1) cell of the unreconstructed face", "series": "The coverage changes, through 1, 6, 8, 12, 18, 24, 36 and 48 in the cell.", "method": "Plane-wave PAW DFT in our DFT code, with a smooth cutoff centred on 570 eV, a Γ-centred 3×3 mesh, a dipole correction, and Gaussian smearing of 0.2 eV, extrapolated to zero. Slabs and gases were relaxed in r²SCAN+rVV10. RPBE and rev-vdW-DF2 are single points on the r²SCAN+rVV10 structures and lattice, and of those only rev-vdW-DF2 has dispersion. The cell keeps the untreated lattice, so a modified layer can be strained. Energies have no zero-point, thermal or spin–orbit terms, and none is a barrier. Each slab's energy had a search for lower electronic states, spin-polarised ones included. Each gas is the lowest of a few shapes, in each functional's own lowest spin, which needn't be the measured ground state.", "starting_surface": "Ti₃₂Si₆₄, over 156.7 Å². The slab was cut from the bulk crystal, with 4 atomic layers. The lowest 2 are held at the bulk's places. This four-layer slab takes a slight (2×1) distortion, which is calculated and not a measured one. All that, and any count in its name, describes the surface as it was first made. A further search with nothing added, on learned potentials and then in DFT, found a rearranged form, which is the start here. Its energy against the first, in eV a cell, is -1.05 in r²SCAN+rVV10, -0.67 in RPBE and -0.69 in rev-vdW-DF2. Back bonds broken: 12 Si–Ti and 5 Si–Si. New ones: 1 Ti–Ti, 6 Si–Si and 7 Si–Ti. Atoms other than H, N, O, S and halogens that lie over 1.2 Å from the first places that they best match: 5 Si (up to 3.8 Å; 1 lifted, by up to 1.5) and 2 Ti (up to 3.9 Å). Its top, from which heights count, lies 1.5 Å above the first form's. A real surface needn't have this form.", "search": "Basin hopping with short anneals, on the learned potentials PET-MAD-XS and PET-MAD-S (1.6), which have no spin, tried 7,491 structures, with the added atoms on the surface, in its bonds and beneath it. From the lowest, 200 more were tried on another learned potential. The lowest from a search that began on the surface as it was first made was a start and a candidate too. The lowest structures at a neighbouring coverage (after a further search) and with other added elements were also tried here, first on a learned potential. The surface's own atoms could move, but none was added or lost. A structure didn't count if a molecule had come off, if two like added atoms had bonded, if one lay among the held atoms, or if it stood over 6 Å above the starting top. DFT calculated 21 of them and relaxed 3, with PET-MAD-S choosing the optimiser's steps. DFT ranked them without spin, apart from the few that had a search for lower states, and then tried 2 of the others again with spin. The lowest in this cell needn't be the real surface's form, nor one that it can reach.", "known_errors": "This surface's values haven't been checked against measurements. On elemental metals, r²SCAN+rVV10 overbound 14 measured adatoms by a mean 12% of their bonds (0.41 eV), and RPBE erred by 5%. Against nine measured enthalpies of reactions among main-group gases, the bare electronic energies were off by a mean 2% (0.16 eV) in r²SCAN+rVV10, 8% in RPBE, 5% in rev-vdW-DF2 and 2% in HSE06. Against four of tungsten's fluorides, which also lack spin–orbit coupling, r²SCAN+rVV10 overbound by a mean 7% (0.9 eV). Removal energies haven't been checked against measurements, and aren't etch rates. They can jump by several eV between coverages, with how well the hole heals. Of about 1,600 whose remaining atoms another calculation also reached, a fifth were over 10% lower with the rest in its lowest known form. RPBE's removal energies can be far below the others'. In one test each on Si, TiN and HfO₂, relaxing the slabs in RPBE at its own volume raised them by 1, 5 and 19% (up to 0.65 eV), which closed under a fifth of that difference. A second search, twice as hard and from another seed, ended over 0.05 eV a cell above or below the first in 3 of 78 plain overlayers, and in 33 of 76 rebuilt layers. Those 33 differed by a median 3% of the mean reaction energy (0.04 eV), and four by over 10%. On the same structures and one k-point, VASP differed from our DFT code by a mean 0.7% in both 173 reaction energies (0.01 eV) and 100 removal energies (0.03 eV). Lower structures can still have been missed. A rebuilt layer's shift of levels depends on the structure that its search ended in, which all the methods share. In 76 such layers a second search moved it by a mean 22% (0.24 eV) in r²SCAN+rVV10, and by up to 2 eV, with a change of sign. It moved 78 plain overlayers' shifts by a mean 4%, and seven of those by 0.05 to 0.5 eV.", "lowest_structure_in_r²SCAN+rVV10": "Back bonds broken in the cell: 15. Added atoms that lie beneath a neighbour: 0. Atoms other than H, N, O, S and halogens that lie over 1.2 Å from the starting places that they best match: 3 Si (up to 4.0 Å) and 2 Ti (up to 3.9 Å). New bonds among the surface's own atoms: 12 Si–Ti and 10 Si–Si. These changes count from the rearranged start. Of the back bonds of the surface as it was first made it breaks fewer (none), so some may only undo that rearrangement.", "reaction_energies_eV (negative is downhill)": [{"reaction": "1/2 F₂(g) → F(surface)", "mean_from_the_starting_surface": {"r²SCAN+rVV10": -4.59, "RPBE": -4.18, "rev-vdW-DF2": -4.45}, "methods_on_its_sign": "they agree", "mean_from_6_to_8_in_the_cell": {"r²SCAN+rVV10": -4.58, "RPBE": -4.12, "rev-vdW-DF2": -4.4}}, {"reaction": "F(g) → F(surface)", "mean_from_the_starting_surface": {"r²SCAN+rVV10": -5.46, "RPBE": -5.16, "rev-vdW-DF2": -5.62}, "methods_on_its_sign": "they agree"}, {"reaction": "HF(g) → F(surface) + 1/2 H₂(g)", "mean_from_the_starting_surface": {"r²SCAN+rVV10": -1.78, "RPBE": -1.48, "rev-vdW-DF2": -1.74}, "methods_on_its_sign": "they agree"}], "taking_off_an_atom": {"about": "The energy to take one atom of the surface into the gas, alone or with ligands from within 5 Å. PET-MAD-S ranked up to 12 unlike atoms that have enough within that reach, mostly with only their own and the nearest others, and DFT relaxed what the easiest of those left behind. That had no further search, so each value is an upper bound on its reaction's energy in this cell. A lone atom was taken from a modified site. Bonds and moves are net changes, since a like atom can drop into the hole. Only these products were tried.", "from_this_surface": [{"leaves_as": "TiF(g)", "its_unpaired_electrons_in_r²SCAN+rVV10": 3, "energy_eV": {"r²SCAN+rVV10": 5.75, "RPBE": 5.21, "rev-vdW-DF2": 5.9}, "methods_on_the_sign": "they agree", "bonds_cut": {"Si–Ti": 8}, "its_ligands": "It had 1 of its 1 ligand already.", "atoms_tried": 2, "largest_move_of_the_rest_Å": 0.13}], "from_the_starting_surface": [{"leaves_as": "Ti(g)", "its_unpaired_electrons_in_r²SCAN+rVV10": 4, "energy_eV": {"r²SCAN+rVV10": 6.74, "RPBE": 6.46, "rev-vdW-DF2": 7.1}, "methods_on_the_sign": "they agree", "bonds_cut": {"Ti–Ti": 1, "Si–Ti": 6}, "atoms_tried": 8, "largest_move_of_the_rest_Å": 0.59}]}, "the_modified_layer": {"about": "All in r²SCAN+rVV10, as means over each group. For the surface's own atoms, two numbers are the values before and after the modification. Bonds are judged by distance. A back bond joins two of the starting surface's atoms, other than H and terminal groups, and counts as broken once it's 25% longer or another atom has gone into it. ICOHP (more negative for a stronger covalent bond, and not a bond energy) and the bond order ICOBI come from our DFT code's own, still provisional projection, and compare only between bonds of the same elements. Bader's charges are left out where their basins are in doubt. Löwdin's depend on the projection, and show only trends.", "added_atoms": [{"atoms": "8 F, bonded to 1 Ti", "height_over_those_Å": 1.78, "Bader_charge_e": -0.65, "Löwdin_charge_e": -0.4, "F–Ti": {"length_Å": 1.778, "ICOHP_eV": -6.11, "ICOBI": 0.86}}], "lowest_and_highest_added_atom_over_the_starting_top_Å": [0.41, 0.41], "mean_distance_to_the_nearest_like_added_atom_Å": {"F": 4.75}, "the_surface's_atoms": [{"atoms": "8 Ti, bonded to 1 F of the added atoms", "rise_Å": 0.21, "Bader_charge_e": [1.25, 1.55], "change_of_Löwdin_charge_e": 0.21, "back_bonds_an_atom": {"before": 6.8, "kept": 5.9, "broken": 0.9, "new": {"Si": 2.4}}, "kept_back_bonds": {"to": "Si, Ti", "length_Å": [2.634, 2.773], "ICOHP_eV": [-1.9, -1.41], "ICOBI": [0.407, 0.29]}}], "broken_back_bonds_in_the_cell": 15}, "levels_eV": {"work_function_before_and_after": {"r²SCAN+rVV10": [4.5, 6.05], "RPBE": [4.3, 5.82], "rev-vdW-DF2": [4.58, 6.09]}, "its_change": {"r²SCAN+rVV10": 1.54, "RPBE": 1.52, "rev-vdW-DF2": 1.51}}, "other_structures": {"others_that_r²SCAN+rVV10_relaxed_to_within_0.01_to_0.2_eV_a_cell": 0}, "structure": {"about": "Relaxed in r²SCAN+rVV10, in Cartesian Å, and without its 48 deepest atoms.", "cell": [[12.547, 0.0, 0.0], [-1.763, 12.492, 0.0], [0.0, 0.0, 26.0]], "added": ["F 4.94 3.90 10.39", "F 0.46 2.34 10.39", "F 5.85 8.59 10.39", "F 10.33 10.15 10.39", "F 1.36 7.03 10.39", "F 8.52 0.78 10.39", "F 9.43 5.47 10.39", "F 2.27 11.71 10.39"], "others": ["Ti 10.33 10.15 8.61", "Ti 4.94 3.90 8.61", "Ti 0.46 2.34 8.61", "Ti 9.43 5.47 8.61", "Ti 5.85 8.59 8.61", "Ti 1.36 7.03 8.61", "Ti 8.52 0.78 8.61", "Ti 2.27 11.71 8.61", "Si 11.26 0.14 8.34", "Si 7.69 3.26 8.34", "Si 3.20 1.70 8.34", "Si 8.59 7.95 8.34", "Si 0.53 9.51 8.34", "Si 4.11 6.39 8.34", "Si 10.25 2.98 8.34", "Si -0.38 4.82 8.34", "Si 6.68 6.11 8.34", "Si 3.10 9.23 8.34", "Si 7.58 10.79 8.34", "Si 5.02 11.07 8.34", "Si -0.48 12.35 8.34", "Si 2.19 4.54 8.34", "Si 11.16 7.67 8.34", "Si 5.77 1.42 8.34", "Ti 4.51 12.49 6.29", "Ti 11.67 6.25 6.29", "Ti 2.70 3.12 6.29", "Ti 8.09 9.37 6.29", "Ti 0.03 10.93 6.29", "Ti 3.60 7.81 6.29", "Ti 10.76 1.56 6.29", "Ti 7.18 4.68 6.29", "Si 9.87 11.44 6.27", "Si 8.06 2.07 6.27", "Si 3.57 0.51 6.27", "Si 8.97 6.75 6.27", "Si 0.90 8.31 6.27", "Si 4.48 5.19 6.27", "Si 6.30 7.30 6.27", "Si 0.00 3.63 6.27", "Si 9.88 4.18 6.27", "Si 0.91 1.06 6.27", "Si 5.39 9.87 6.27", "Si 2.72 10.43 6.27", "Si 7.21 11.99 6.27", "Si 1.82 5.74 6.27", "Si 10.79 8.87 6.27", "Si 5.39 2.62 6.27"]}, "run_times": ["r²SCAN+rVV10 relaxation of the starting surface in our DFT code, with other functionals' single points, 2 runs (96 atoms): 1,681 to 2,673 s each on 16 vCPUs (AMD EPYC, Intel Xeon).", "r²SCAN+rVV10 relaxations of a gas in our DFT code, with other functionals' single points, 6 runs (1 to 2 atoms): 29 to 1,892 s each on 8 vCPUs (AMD EPYC).", "r²SCAN+rVV10 relaxations with the treatment undone, in our DFT code (96 atoms): 142 s on 32 vCPUs (AMD EPYC).", "r²SCAN+rVV10 relaxations of the surfaces that products leave behind, in our DFT code, with other functionals' single points, 2 runs (95 to 102 atoms): 2,310 to 4,772 s each on 32 vCPUs (Intel Xeon).", "basin hopping on the learned potentials PET-MAD-XS and PET-MAD-S (1.6), 3 runs (104 atoms): 1,417 to 2,177 s each on 16 vCPUs (AMD EPYC).", "random changes to structures, with no calculation: 4 s on 4 vCPUs (AMD EPYC).", "relaxations with a learned potential, and not DFT, 2 runs (104 atoms): 1 to 26 s each on one shared H100.", "r²SCAN+rVV10 relaxations of a coverage's candidates in our DFT code, with other functionals' single points, 2 runs (104 atoms): 5,782 to 13,765 s each on 32 vCPUs (Intel Xeon).", "a look for atoms to remove, on the learned potential PET-MAD-S (1.6): 32 s on 32 vCPUs (AMD EPYC 9755)."]}